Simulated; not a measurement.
{"formula": "LuAgTe2", "space_group": "P-3m1", "property": "refractive index and optical absorption", "method": {"name": "r²SCAN with spin–orbit coupling, by independent particles, with the shift that would give HSE06's gap without the coupling, and without excitons, local fields or phonons", "program": "dft", "known_error": "In our tests it missed 15 measured gaps of compounds of Tl, Pb or Bi by 0.4 eV on average, mostly too low, and eight refractive indices were 4% too high."}, "notes": ["Each transition is smeared by 0.1 eV, which limits how well an onset is placed.", "The onsets share the error of HSE06's gap. In our tests on 80 compounds of Cu or Ag, HSE06 missed the measured gap by 0.35 eV on average, and was usually too narrow.", "The remaining notes are on the crystal's structure and ground state.", "r²SCAN+rVV10 puts Cu's and Ag's filled d levels too high, so such a compound's gap is typically 0.6 to 1.1 eV too narrow, and can close.", "With spin–orbit coupling a gap in r²SCAN+rVV10 is usually too narrow, so it needn't be nearer the real one than the gap without."], "structure": {"cell": {"a": 4.274, "c": 6.936}, "sites": [["Ag", "1a", 0, 0, 0], ["Lu", "1b", 0, 0, 0.5], ["Te", "2d", "1/3", "2/3", 0.2489]], "relaxed_in": "r²SCAN+rVV10", "starting_structure": "a calculated one from the Alexandria database"}, "values": {"refractive_index_at_long_wavelengths": 3.23, "electronic_permittivity": 10.4, "refractive_index_at_589_nm": 4.12, "refractive_index_at_589_nm_by_polarisation": {"across c": 4.23, "along c": 3.9}, "birefringence_at_long_wavelengths": 0.056, "birefringence_at_589_nm": 0.325, "abbe_number": null, "onset_of_direct_absorption_at_1_per_μm_eV": 1.85, "onset_above_band_gap_eV": 0.88, "onset_of_direct_absorption_at_10_per_μm_eV": 2.04, "direct_absorption_at_589_nm_per_μm": 12, "efficiency_of_an_ideal_solar_cell_0.5_μm_thick_by_direct_absorption_percent": 11.0}, "ground_state": {"method": "r²SCAN+rVV10", "program": "dft", "energy_above_hull_meV_per_atom": 8, "magnetic_order": "none"}, "notes_on_the_results": {"notes": ["Every transition is moved up by 0.44 eV, which without the coupling would make the least direct gap 2.00 eV, as in HSE06. The coupling narrows r²SCAN's least direct gap by 0.15 eV, to 1.41 eV, which the shift makes 1.85 eV. It narrows r²SCAN's band gap by 0.27 eV, and the same change turns the 1.24 eV in HSE06 into 0.97 eV.", "Up to 9 eV, the mean ε₂, smoothed by 0.1 eV, has peaks of 12 at 2.6 eV, 12 at 3.7 eV and 11 at 5.1 eV.", "Light of 589 nm lies above the direct gap, so the index there is the real part of a complex one, which we haven't tested and which can change fast with the wavelength. The mean index doesn't rise from 656 nm to 486, where it is 4.08 and 4.06, so it has no Abbe number.", "Sunlight (AM1.5G) offers 49.9 mA/cm² above the band gap of 0.97 eV, of which a film 500 nm thick on a mirror, with no reflection at its front, absorbs 18.2 by direct transitions. With only the radiative loss of a perfect absorber with that gap, a film's efficiency would be 11.0%. With so indirect a gap a real film also absorbs with a phonon's help, as silicon does, and could be far more efficient.", "Without the coupling, by the same functional and shift, absorption would reach 1 per μm at 2.00 eV, which is 0.76 eV above its band gap of 1.24 eV; at 589 nm the absorption would be 8.1 per μm and the index 4.26; a film's efficiency would be 12.2%."]}, "run_times": {"this_property": ["r²SCAN single point, 2 runs (4 atoms): 7 s (108 k-points) and 15 s (450 k-points) on 4 vCPUs (Intel Xeon).", "r²SCAN single point with band energies, 3 runs (4 atoms, 243 k-points): from 8 s (bands at 15 k-points) to 12 s (bands at 174 k-points) on 4 vCPUs (Intel Xeon), summing to 29 s.", "HSE06 single point with band energies (4 atoms, 196 k-points, bands at 4 k-points): 12 s on 16 vCPUs (AMD EPYC).", "HSE06 single point (4 atoms, 196 k-points): 19 s on 16 vCPUs (Intel Xeon).", "r²SCAN+SOC single point with band energies (4 atoms, 196 k-points, with a search for the band edges over many further k-points): 6 s on 16 vCPUs (Intel Xeon).", "r²SCAN+SOC single point with independent-particle optics (4 atoms, 320 k-points, 20,480-point k-mesh for the optics, 128 bands): 12 min on 16 vCPUs (Intel Xeon).", "r²SCAN single point with independent-particle optics (4 atoms, 320 k-points, 20,480-point k-mesh for the optics, 64 bands): 29 s on 16 vCPUs (AMD EPYC).", "r²SCAN single point with independent-particle optics (4 atoms, 320 k-points, 64 bands, k·p interpolation between the k-points): 47 s on 4 vCPUs (Intel Xeon).", "Together these used 3.5 vCPU-hours."]}}